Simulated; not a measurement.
{"formula": "MgIn2(BO3)2", "space_group": "P-1", "property": "spin–orbit splittings at the band edges", "method": {"name": "r²SCAN with spin–orbit coupling", "program": "dft", "known_error": "In our tests on 11 semiconductors with no atom heavier than tellurium, r²SCAN's split-off energies were typically 5% under the measured ones (in Carrier and Wei, arXiv:cond-mat/0403409), while its gaps are usually too narrow, and its spin splittings have had only one test against measurement (Sakano et al., arXiv:1205.3005)."}, "notes": ["The bands, and so the gap, were made self-consistent with spin–orbit coupling, with no atom moved.", "The crystal has an inversion, which with time reversal keeps every level twofold, so no band's spins are split.", "Coordinates of k are in the reciprocal axes of the conventional cell.", "The remaining notes are on the crystal's structure and ground state.", "The gap in r²SCAN is typically 20 to 30% too narrow, by our tests."], "structure": {"cell": {"a": 5.047, "b": 5.239, "c": 6.018, "alpha": 65.94, "beta": 75.77, "gamma": 65.25}, "sites": [["Mg", "1a", 0, 0, 0], ["In", "2i", 0.2614, 0.6489, 0.6077], ["B", "2i", 0.2914, 0.2612, 0.216], ["O", "2i", 0.0895, 0.5386, 0.2183], ["O", "2i", 0.1544, 0.0554, 0.2628], ["O", "2i", 0.4127, 0.8261, 0.807]], "relaxed_in": "r²SCAN", "starting_structure": "a calculated one from the Alexandria database"}, "values": {"r²SCAN_gap_without_the_coupling_eV": 2.77, "r²SCAN_gap_with_the_coupling_eV": 2.77, "valence_top_at": "near k = (0.54, 0.5, 0.42)", "conduction_bottom_at": "zone-boundary point k = (0, 0, 0.5)", "valence_spin_splitting_meV": 0, "valence_spin_splitting_coefficient_α_eV_Å": 0, "conduction_spin_splitting_meV": 0, "conduction_spin_splitting_coefficient_α_eV_Å": 0}, "ground_state": {"method": "r²SCAN", "program": "dft", "energy_above_hull_meV_per_atom": 104, "magnetic_order": "none"}, "notes_on_the_results": {"notes": ["Without the coupling, neither edge is a threefold level that lies clear of the other bands, so no split-off energy is given."]}, "run_times": {"this_property": ["r²SCAN+SOC single point with band energies (11 atoms, 80 k-points, with a search for the band edges over many further k-points): 10 s on 16 vCPUs (AMD EPYC)."]}}